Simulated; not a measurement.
{"formula": "C26H18N8O6", "space_group": "P-1", "property": "effective masses", "method": {"name": "r²SCAN+rVV10 without spin–orbit coupling or phonons, as the bare bands' conductivity masses, averaged over each edge's carriers at 300 K", "program": "The DFT code and BoltzTraP2 26.3.1"}, "notes": ["A carrier's mass is the harmonic mean over directions.", "The distance to the next band is the least at one k-point, among the states within 0.1 eV of the edge.", "A density-of-states mass gives the effective density of states at 300 K, and can lie under the conductivity mass where a band isn't parabolic.", "Values are capped at 50 mₑ. A heavier mass is only rough, and the interpolation's noise can make it far too light.", "Coordinates of k are in the reciprocal axes of the conventional cell."], "caution": "Some of these results are doubtful; see the notes after them.", "values": {"electron_mass_mₑ": 7.6, "electron_masses_by_direction_mₑ": {"at 17° from [11−1]": 3.7, "at 10° from [111]": 14, "at 9° from [1−10]": 20}, "electron_density_of_states_mass_mₑ": 8.5, "effective_density_of_conduction_states_at_300_K_per_cm3": 6.2e+20, "conduction_bottom_at": "near k = (0.56, 0.28, 0.44)", "distance_to_the_next_conduction_band_eV": 0.06, "hole_mass_mₑ": 31, "hole_masses_by_direction_mₑ": {"at 5° from a": 14, "at 10° from the normal to the ab plane": "over 50", "at 4° from the normal to the ac plane": "over 50"}, "hole_density_of_states_mass_mₑ": 11, "effective_density_of_valence_states_at_300_K_per_cm3": 8.9e+20, "valence_top_at": "zone-boundary point k = (0.5, 0, 0)", "distance_to_the_next_valence_band_eV": 0.04}, "structure": {"cell": {"a": 6.777, "b": 8.982, "c": 9.957, "alpha": 77.45, "beta": 81.47, "gamma": 68.58}, "sites": [["C", "2i", 0.0396, 0.2197, 0.1909], ["C", "2i", -0.0037, 0.7137, 0.9459], ["C", "2i", 0.0638, 0.2588, 0.8066], ["C", "2i", 0.0998, 0.1907, 0.953], ["C", "2i", 0.1723, 0.0585, 0.2217], ["C", "2i", 0.1777, 0.1488, 0.6997], ["C", "2i", 0.2295, 0.029, -0.0059], ["C", "2i", 0.3108, 0.9806, 0.7507], ["C", "2i", 0.3313, 0.9211, 0.8925], ["C", "2i", 0.416, 0.8744, 0.6585], ["C", "2i", 0.4368, 0.4678, 0.5582], ["C", "2i", 0.4637, 0.3333, 0.1475], ["C", "2i", 0.4649, 0.2839, 0.2903], ["H", "2i", 0.034, 0.7105, 0.7276], ["H", "2i", 0.0989, 0.5891, 0.9759], ["H", "2i", 0.206, 0.0005, 0.3276], ["H", "2i", 0.1336, 0.4794, 0.6253], ["H", "2i", 0.1571, 0.6201, 0.4824], ["H", "2i", 0.3795, 0.4592, 0.1051], ["H", "2i", 0.4025, 0.9176, 0.5487], ["H", "2i", 0.3734, 0.3694, 0.3569], ["H", "2i", 0.5272, 0.2192, 0.8186], ["O", "2i", 0.0543, 0.6031, 0.2316], ["O", "2i", 0.1485, 0.2009, 0.5778], ["O", "2i", 0.4192, 0.305, 0.7593], ["N", "2i", 0.2233, 0.5416, 0.5666], ["N", "2i", 0.2649, 0.9653, 0.1267], ["N", "2i", 0.4393, 0.766, 0.9423], ["N", "2i", 0.4521, 0.6525, 0.3543]], "relaxed_in": "r²SCAN+rVV10", "starting_structure": "a measured one from the Crystallography Open Database"}, "ground_state": {"method": "r²SCAN+rVV10", "program": "dft", "energy_above_hull_meV_per_atom": 308, "magnetic_order": "none"}, "notes_on_the_results": {"notes": ["Holes, whose edge lies at the zone-boundary point k = (0.5, 0, 0): 13.7 mₑ at 5° from a, 74 at 10° from the normal to the ab plane and 88 at 4° from the normal to the ac plane, with a harmonic mean of 30.6. Their density-of-states mass, with all bands and valleys, is 10.8 mₑ. At the edge's own wavevector, the next band lies 0.15 eV lower. Among the states within 0.1 eV of the edge, that vertical distance falls to about 0.04 eV.", "The gap of these bands, 0.94 eV, is well under HSE06's with spin–orbit coupling, 1.74, so their edges may be other states than the real ones, or have other shapes.", "The remaining notes are on the crystal's structure and ground state.", "Its volume ends 6% smaller than in the measured structure from which it began. The calculation leaves out thermal and zero-point expansion.", "In our tests on crystals of molecules, so narrow a gap in r²SCAN+rVV10 was typically 25 to 40% narrower than HSE06's, which may itself be too narrow."], "on_the_method": {"known_error": "We have no test on crystals of molecules or on bands as narrow as its electrons' and holes', whose masses depend strongly on the functional, and whose real carriers often hop as small polarons."}}, "run_times": {"this_property": ["r²SCAN+rVV10 single point with band energies, 6 runs (58 atoms, 48 k-points): from 7 s (bands at 1 k-point) to 28 s (bands at 320 k-points) on 16 vCPUs (AMD EPYC), summing to 1.9 min.", "BoltzTraP2, band interpolation and Boltzmann transport (58 atoms, 4 bands, 405 irreducible k-points): 4 s on 4 vCPUs (AMD EPYC).", "Together these used 31 vCPU-minutes."]}}